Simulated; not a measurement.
{"material": "LaC₂ on diamond(111)", "family": "contacts to diamond", "design": {"semiconductor": "diamond", "face": "(111)", "contact": "LaC2", "termination": null}, "name": "LaC₂ on diamond(111)", "semiconductor": "diamond", "semiconductor_face": "(111)", "contact": "LaC2", "contact_structure": "relaxed from COD 4124622", "contact_space_group": "I4/mmm", "spin": "none, so any magnetic order is left out", "terminating_element": null, "segregated_element": null, "method": "Periodic cells of alternating semiconductor and contact, each with two interfaces and its own orientation of the contact, which takes the strain. The learned potential PET-MAD chose each cell's endings and arrangement. Our DFT code then relaxed all but the semiconductor's middle in r²SCAN (PAW, 480 eV). A barrier joins r²SCAN's Fermi level to the bulk's HSE06 band edges through the electrostatic potential in that middle, with spin–orbit coupling in the valence edge. It and the interface energy are means of the cell's two interfaces. The interface energy is against the bulk semiconductor and the strained contact, whose strain energy is the learned potential's, at the chemical potentials given, which are in the middle of any range that is left free, and against the pure element for any added atoms. That with no reservoir has each cell at the potentials that favour it least, of those that the two crystals allow. A relaxation has settled once its forces are under 0.12 eV/Å and the next step promises under 0.03 eV, or once they are under 0.35 eV/Å and two steps have gained under 0.03 eV.", "check_against_measurements": {"summary": "This method failed its comparison with measurements on such contacts. Against published hole barriers of 38 contacts on bare or terminated diamond, it was 0.62 eV off (root mean square), and 0.31 eV too high on average. The difference between two contacts or terminations was 0.66 eV off, which ties with the 0.67 eV of predicting none. Compounds and interface energies are unchecked. That comparison came before terminated faces were made to keep their order, and a rerun of most of those cases was no better. The calculated gap is 5.30 eV, against a measured 5.47 (as quoted by Baumann and Nemanich, Journal of Applied Physics 83, 2072, 1998). So these values are this method's, and aren't known to be a real contact's.", "properties": {}}, "notes": ["every interface is clean and at 0 K; the search lets the outer 3 to 4 Å of each crystal mix, which for a reactive metal can take up most or all of the contact, as that may be only 11 Å thick", "the search is short and can miss the lowest arrangement, and the barriers have no image lowering or band bending", "the k-mesh is shifted to leave out the zone's centre, so states at a band's very edge aren't sampled; a negative barrier means that the Fermi level lies in the band, and its size is rough", "VASP supplied the band edges' small steps from the k-mesh to the true extrema, and the spin–orbit shift"], "electron_barrier_eV": 3.91, "hole_barrier_eV": 1.38, "hse06_band_gap_eV": 5.3, "interface_energy_J_per_m2": 3.47, "interface_energy_with_no_reservoir_J_per_m2": 3.47, "values_are": "means over the cells", "cells_without_a_result": 0, "barrier_standard_error_eV": 0.11, "barrier_standard_error_is": "from the difference between a cell's two interfaces", "chemical_potentials_against_the_elements_eV": {"C": 0.0, "La": -1.2}, "cells": [{"contact_face": "(110)", "contact_strains_percent": [3.0, -3.4], "area_angstrom2": 54.9, "formula": "C230La15", "electron_barrier_eV": 3.91, "hole_barrier_eV": 1.39, "interface_energy_J_per_m2": 3.28, "rough_electron_barriers_at_the_semiconductors_upper_and_lower_faces_from_the_field_in_its_middle_eV": [4.05, 3.77], "k_mesh": [4, 4, 1], "largest_force_eV_per_angstrom": 0.257, "relaxation_settled": true, "thickest_mixed_layer_angstrom": 0.0, "contact_atoms": 43, "contact_atoms_over_3.6_angstrom_from_the_semiconductors": 27, "structure_from_the_learned_potential": {"lattice_angstrom": [[-1.259, 6.541, 0.0], [-7.553, -4.361, 0.0], [0.012, 3.086, 35.156]], "species": ["C", "C", "C", "C", "C", "C", "La", "La", "La", "C", "La", "C", "C", "C", "La", "La", "C", "C", "C", "C", "C", "C", "C", "C", "C", "C", "C", "C", "C", "C", "C", "C", "C", "C", "C", "C", "C", "C", "C", "C", "C", "C", "C", "C", "C", "C", "C", "C", "C", "C", "C", "C", "C", "C", "C", "C", "C", "C", "C", "C", "C", "C", "C", "C", "C", "C", "C", "C", "C", "C", "C", "C", "C", "C", "C", "C", "C", "C", "C", "C", "C", "C", "C", "C", "C", "C", "C", "C", "C", "C", "C", "C", "C", "C", "C", "C", "C", "C", "C", "C", "C", "C", "C", "C", "C", "C", "C", "C", "C", "C", "C", "C", "C", "C", "C", "C", "C", "C", "C", "C", "C", "C", "C", "C", "C", "C", "C", "C", "C", "C", "C", "C", "C", "C", "C", "C", "C", "C", "C", "C", "C", "C", "C", "C", "C", "C", "C", "C", "C", "C", "C", "C", "C", "C", "C", "C", "C", "C", "C", "C", "C", "C", "C", "C", "C", "C", "C", "C", "C", "C", "C", "C", "C", "C", "C", "C", "C", "C", "C", "C", "C", "C", "C", "C", "C", "C", "C", "C", "C", "C", "C", "C", "C", "C", "C", "C", "C", "C", "C", "C", "C", "C", "C", "C", "C", "C", "C", "C", "C", "C", "C", "C", "C", "C", "C", "C", "C", "C", "C", "C", "C", "C", "La", "La", "La", "C", "C", "C", "C", "C", "La", "C", "La", "C", "C", "La", "C", "C", "C", "La", "La", "La", "C", "C", "C"], "cartesian_positions_angstrom": [[-4.925, 3.744, -15.958], [-3.938, -1.549, -15.964], [-7.043, 0.189, -15.843], [-1.821, 2.023, -15.852], [-1.559, 0.777, -15.758], [-7.309, 1.43, -15.764], [-2.291, 4.682, -15.719], [-6.572, -2.468, -15.718], [-4.43, 1.098, -15.558], [-6.462, -2.253, -13.219], [-5.046, 4.344, -13.206], [-2.404, 4.508, -13.211], [-4.73, 0.446, -13.062], [-4.106, 1.755, -13.055], [-1.445, 1.057, -12.746], [-7.371, 1.062, -12.738], [-2.724, 3.81, -12.06], [-6.07, -1.614, -12.06], [-5.216, -0.337, -11.981], [-3.547, 2.504, -11.982], [-0.009, 0.011, -10.591], [-2.531, 4.28, -10.559], [-6.266, -2.102, -10.565], [-2.504, -0.012, -10.556], [-6.286, 2.188, -10.563], [-5.032, -0.026, -10.53], [-3.746, 2.204, -10.524], [-7.558, -0.0, -10.496], [-3.792, -2.175, -10.485], [-1.258, 2.182, -10.475], [-6.292, -3.62, -10.143], [-1.268, 5.089, -10.125], [-2.528, -1.462, -10.084], [-3.759, 0.718, -10.086], [-1.251, 0.718, -10.07], [-7.564, -1.437, -10.049], [-5.053, 2.917, -10.058], [-6.307, 0.748, -10.048], [-5.019, -1.452, -9.966], [-2.497, 2.887, -9.948], [-6.298, -3.618, -8.506], [-3.781, 0.732, -8.488], [-1.272, 5.087, -8.501], [-3.769, 5.084, -8.476], [-7.544, -1.451, -8.468], [-6.299, 0.737, -8.473], [-1.251, 0.721, -8.471], [-5.043, 2.908, -8.471], [-5.041, -1.451, -8.449], [-2.522, 2.909, -8.436], [-7.566, 1.464, -7.994], [-7.545, -2.906, -7.968], [-1.257, -0.73, -7.976], [-5.039, 1.457, -7.965], [-3.771, -0.724, -7.965], [-1.255, 3.64, -7.958], [-5.044, -2.904, -7.961], [-6.297, -0.715, -7.948], [-2.516, 1.447, -7.96], [-3.788, 3.634, -7.958], [-7.557, 1.458, -6.433], [-7.551, -2.912, -6.416], [-1.256, -0.727, -6.426], [-5.034, 1.461, -6.42], [-2.511, 1.454, -6.418], [-3.767, -0.722, -6.419], [-6.296, -0.711, -6.414], [-1.257, 3.637, -6.418], [-3.774, 3.638, -6.42], [-5.034, -2.902, -6.421], [-3.774, 2.183, -5.904], [-8.812, 2.177, -5.904], [-5.03, 0.007, -5.91], [-5.03, 4.363, -5.906], [-2.514, 4.364, -5.897], [-1.254, 2.183, -5.904], [-2.511, 0.004, -5.901], [-6.297, 2.188, -5.915], [-7.56, 0.007, -5.905], [-6.293, -2.171, -5.909], [-3.78, 2.18, -4.361], [-7.548, -4.358, -4.361], [-3.783, -2.175, -4.363], [-5.04, 0.001, -4.368], [-2.519, -0.001, -4.36], [-7.556, 0.008, -4.365], [-2.514, 4.359, -4.356], [-1.255, 2.181, -4.363], [-6.301, -2.178, -4.366], [-6.303, 2.182, -4.373], [-5.042, -1.45, -3.85], [-6.296, 0.732, -3.851], [-2.518, -1.456, -3.849], [-3.782, 0.724, -3.851], [-5.043, 2.908, -3.854], [-1.257, 0.726, -3.852], [-2.517, 2.902, -3.852], [-6.294, -3.629, -3.846], [-7.555, -1.446, -3.849], [-1.259, 5.093, -3.846], [-5.036, -1.454, -2.313], [-6.294, 0.727, -2.313], [-2.518, -1.454, -2.313], [-3.777, 0.727, -2.313], [-5.036, 2.907, -2.313], [-1.259, 0.727, -2.313], [-2.518, 2.907, -2.313], [-6.294, -3.634, -2.313], [-7.553, -1.454, -2.313], [-1.259, 5.088, -2.313], [-3.777, -0.727, -1.799], [-5.036, 1.454, -1.799], [-1.259, -0.727, -1.799], [-2.518, 1.454, -1.799], [-3.777, 3.634, -1.799], [-7.553, -2.907, -1.799], [-1.259, 3.634, -1.799], [-5.036, -2.907, -1.799], [-6.294, -0.727, -1.799], [-7.553, 1.454, -1.799], [-3.777, -0.727, -0.257], [-5.036, 1.454, -0.257], [-1.259, -0.727, -0.257], [-2.518, 1.454, -0.257], [-3.777, 3.634, -0.257], [-7.553, -2.907, -0.257], [-1.259, 3.634, -0.257], [-5.036, -2.907, -0.257], [-6.294, -0.727, -0.257], [-7.553, 1.454, -0.257], [-2.518, 0.0, 0.257], [-3.777, 2.18, 0.257], [-7.553, -4.361, 0.257], [-1.259, 2.18, 0.257], [-2.518, 4.361, 0.257], [-6.294, -2.18, 0.257], [-7.553, 0.0, 0.257], [-3.777, -2.18, 0.257], [-5.036, 0.0, 0.257], [-6.294, 2.18, 0.257], [-2.518, 0.0, 1.799], [-3.777, 2.18, 1.799], [-7.553, -4.361, 1.799], [-1.259, 2.18, 1.799], [-2.518, 4.361, 1.799], [-6.294, -2.18, 1.799], [-7.553, 0.0, 1.799], [-3.777, -2.18, 1.799], [-5.036, 0.0, 1.799], [-6.294, 2.18, 1.799], [-1.259, 0.727, 2.313], [-2.518, 2.907, 2.313], [-6.294, -3.634, 2.313], [-7.553, -1.454, 2.313], [-1.259, 5.088, 2.313], [-5.036, -1.454, 2.313], [-6.294, 0.727, 2.313], [-2.518, -1.454, 2.313], [-3.777, 0.727, 2.313], [-5.036, 2.907, 2.313], [-1.262, 0.723, 3.852], [-2.524, 2.902, 3.852], [-6.297, -3.64, 3.848], [-7.549, -1.457, 3.847], [-1.26, 5.085, 3.849], [-5.034, -1.46, 3.851], [-6.287, 0.727, 3.848], [-2.52, -1.458, 3.854], [-3.781, 0.724, 3.855], [-5.039, 2.906, 3.851], [-6.29, -0.726, 4.358], [-7.549, 1.448, 4.36], [-6.297, 3.628, 4.371], [-2.521, 5.808, 4.361], [-7.556, -2.908, 4.359], [-3.777, -0.731, 4.366], [-1.261, 3.628, 4.36], [-5.035, 1.456, 4.364], [-2.522, 1.449, 4.371], [-3.783, 3.63, 4.36], [-6.291, -0.73, 5.896], [-7.556, 1.456, 5.903], [-7.559, -2.91, 5.9], [-2.521, 5.809, 5.903], [-1.263, 3.626, 5.909], [-5.037, 1.452, 5.911], [-3.769, -0.741, 5.915], [-6.29, 3.632, 5.921], [-2.519, 1.456, 5.922], [-3.781, 3.634, 5.914], [-7.549, -0.004, 6.396], [-7.561, -4.358, 6.4], [-6.301, -2.183, 6.393], [-5.032, -0.002, 6.411], [-2.52, 4.356, 6.41], [-2.514, -0.003, 6.414], [-6.292, 2.176, 6.417], [-1.261, 2.178, 6.423], [-3.78, 2.183, 6.425], [-3.773, -2.19, 6.438], [-8.792, 2.176, 7.944], [-7.569, -0.018, 7.948], [-6.3, -2.18, 7.957], [-5.025, -0.022, 7.973], [-6.298, 2.209, 7.988], [-2.529, -0.031, 7.989], [-1.266, 2.21, 7.996], [-2.526, 4.362, 7.996], [-3.786, 2.186, 8.02], [-5.028, 4.355, 8.079], [-1.241, 5.093, 8.41], [-6.304, -3.633, 8.429], [-3.777, 0.705, 8.441], [-6.311, 0.72, 8.454], [-5.047, -1.453, 8.46], [-7.553, -1.451, 8.459], [-1.257, 0.729, 8.465], [-3.752, 5.083, 8.506], [-2.528, 2.914, 8.51], [-5.048, 2.894, 8.529], [-6.4, 0.664, 9.892], [-1.224, 0.744, 9.915], [-6.115, -2.34, 10.528], [-2.001, 4.622, 10.627], [-3.907, 1.638, 10.689], [-6.588, 0.697, 11.131], [-1.202, 0.985, 11.153], [-1.573, 3.939, 13.63], [-6.034, -2.036, 13.641], [-3.948, 1.587, 13.617], [-1.087, 1.286, 13.731], [-1.84, 5.193, 13.656], [-6.55, 0.606, 13.734], [-3.682, 0.335, 13.618], [-5.744, -3.283, 13.667], [-4.382, 4.227, 13.799], [-3.306, -1.711, 16.486], [-1.2, 1.93, 16.526], [-6.667, 1.198, 16.519], [-3.792, 0.938, 16.473], [-1.699, 4.568, 16.538], [-5.883, -2.69, 16.537], [-4.277, 3.578, 16.51], [-0.919, 0.68, 16.53], [-6.388, -0.051, 16.527]]}, "structure_relaxed_in_r2scan": {"lattice_angstrom": [[-1.259, 6.541, 0.0], [-7.553, -4.361, 0.0], [-0.02, 3.09, 35.119]], "species": ["C", "C", "C", "C", "C", "C", "La", "La", "La", "C", "La", "C", "C", "C", "La", "La", "C", "C", "C", "C", "C", "C", "C", "C", "C", "C", "C", "C", "C", "C", "C", "C", "C", "C", "C", "C", "C", "C", "C", "C", "C", "C", "C", "C", "C", "C", "C", "C", "C", "C", "C", "C", "C", "C", "C", "C", "C", "C", "C", "C", "C", "C", "C", "C", "C", "C", "C", "C", "C", "C", "C", "C", "C", "C", "C", "C", "C", "C", "C", "C", "C", "C", "C", "C", "C", "C", "C", "C", "C", "C", "C", "C", "C", "C", "C", "C", "C", "C", "C", "C", "C", "C", "C", "C", "C", "C", "C", "C", "C", "C", "C", "C", "C", "C", "C", "C", "C", "C", "C", "C", "C", "C", "C", "C", "C", "C", "C", "C", "C", "C", "C", "C", "C", "C", "C", "C", "C", "C", "C", "C", "C", "C", "C", "C", "C", "C", "C", "C", "C", "C", "C", "C", "C", "C", "C", "C", "C", "C", "C", "C", "C", "C", "C", "C", "C", "C", "C", "C", "C", "C", "C", "C", "C", "C", "C", "C", "C", "C", "C", "C", "C", "C", "C", "C", "C", "C", "C", "C", "C", "C", "C", "C", "C", "C", "C", "C", "C", "C", "C", "C", "C", "C", "C", "C", "C", "C", "C", "C", "C", "C", "C", "C", "C", "C", "C", "C", "C", "C", "C", "C", "C", "C", "La", "La", "La", "C", "C", "C", "C", "C", "La", "C", "La", "C", "C", "La", "C", "C", "C", "La", "La", "La", "C", "C", "C"], "cartesian_positions_angstrom": [[-4.91, 3.731, -15.975], [-3.915, -1.561, -15.967], [-7.039, 0.158, -15.802], [-1.785, 2.02, -15.814], [-1.534, 0.773, -15.72], [-7.297, 1.406, -15.701], [-2.272, 4.67, -15.745], [-6.552, -2.489, -15.745], [-4.411, 1.083, -15.578], [-6.429, -2.322, -13.194], [-5.024, 4.319, -13.248], [-2.43, 4.563, -13.192], [-4.698, 0.443, -13.069], [-4.071, 1.732, -13.067], [-1.446, 1.048, -12.783], [-7.325, 1.047, -12.747], [-2.706, 3.806, -12.067], [-6.055, -1.631, -12.057], [-5.195, -0.363, -11.993], [-3.514, 2.504, -11.993], [0.008, -0.002, -10.57], [-2.525, 4.272, -10.565], [-6.253, -2.106, -10.564], [-2.502, -0.009, -10.506], [-6.268, 2.177, -10.509], [-5.027, -0.034, -10.529], [-3.738, 2.201, -10.524], [-7.55, -0.01, -10.467], [-3.791, -2.179, -10.466], [-1.247, 2.175, -10.442], [-6.278, -3.624, -10.159], [-1.261, 5.075, -10.124], [-2.519, -1.468, -10.109], [-3.763, 0.721, -10.083], [-1.242, 0.71, -10.099], [-7.547, -1.449, -10.049], [-5.032, 2.915, -10.058], [-6.299, 0.731, -10.052], [-5.015, -1.452, -9.955], [-2.493, 2.882, -9.942], [-6.296, -3.627, -8.497], [-3.782, 0.728, -8.492], [-1.272, 5.089, -8.492], [-3.777, 5.08, -8.479], [-7.554, -1.455, -8.466], [-6.297, 0.729, -8.466], [-1.26, 0.723, -8.459], [-5.04, 2.908, -8.465], [-5.038, -1.445, -8.446], [-2.514, 2.905, -8.439], [-7.56, 1.456, -7.998], [-7.553, -2.909, -7.983], [-1.266, -0.73, -7.985], [-5.039, 1.456, -7.975], [-3.771, -0.722, -7.968], [-1.255, 3.639, -7.96], [-5.041, -2.904, -7.971], [-6.304, -0.724, -7.956], [-2.522, 1.447, -7.967], [-3.779, 3.631, -7.961], [-7.558, 1.456, -6.429], [-7.553, -2.912, -6.422], [-1.26, -0.726, -6.42], [-5.039, 1.453, -6.424], [-2.517, 1.446, -6.421], [-3.774, -0.728, -6.42], [-6.297, -0.725, -6.417], [-1.254, 3.636, -6.417], [-3.78, 3.635, -6.416], [-5.041, -2.912, -6.423], [-3.778, 2.176, -5.911], [-8.813, 2.179, -5.913], [-5.036, 0.0, -5.908], [-5.039, 4.358, -5.907], [-2.516, 4.361, -5.911], [-1.259, 2.177, -5.912], [-2.518, -0.003, -5.907], [-6.298, 2.18, -5.912], [-7.553, 0.003, -5.908], [-6.297, -2.182, -5.909], [-3.775, 2.18, -4.367], [-7.552, -4.361, -4.366], [-3.776, -2.181, -4.364], [-5.033, -0.001, -4.365], [-2.514, -0.001, -4.365], [-7.552, 0.0, -4.365], [-2.514, 4.362, -4.367], [-1.258, 2.181, -4.368], [-6.295, -2.182, -4.366], [-6.296, 2.176, -4.367], [-5.035, -1.456, -3.854], [-6.294, 0.725, -3.854], [-2.514, -1.455, -3.855], [-3.774, 0.726, -3.854], [-5.036, 2.905, -3.856], [-1.257, 0.728, -3.856], [-2.516, 2.907, -3.855], [-6.293, -3.636, -3.855], [-7.553, -1.454, -3.855], [-1.256, 5.088, -3.854], [-5.036, -1.454, -2.313], [-6.294, 0.727, -2.313], [-2.518, -1.454, -2.313], [-3.777, 0.727, -2.313], [-5.036, 2.907, -2.313], [-1.259, 0.727, -2.313], [-2.518, 2.907, -2.313], [-6.294, -3.634, -2.313], [-7.553, -1.454, -2.313], [-1.259, 5.088, -2.313], [-3.777, -0.727, -1.799], [-5.036, 1.454, -1.799], [-1.259, -0.727, -1.799], [-2.518, 1.454, -1.799], [-3.777, 3.634, -1.799], [-7.553, -2.907, -1.799], [-1.259, 3.634, -1.799], [-5.036, -2.907, -1.799], [-6.294, -0.727, -1.799], [-7.553, 1.454, -1.799], [-3.777, -0.727, -0.257], [-5.036, 1.454, -0.257], [-1.259, -0.727, -0.257], [-2.518, 1.454, -0.257], [-3.777, 3.634, -0.257], [-7.553, -2.907, -0.257], [-1.259, 3.634, -0.257], [-5.036, -2.907, -0.257], [-6.294, -0.727, -0.257], [-7.553, 1.454, -0.257], [-2.518, 0.0, 0.257], [-3.777, 2.18, 0.257], [-7.553, -4.361, 0.257], [-1.259, 2.18, 0.257], [-2.518, 4.361, 0.257], [-6.294, -2.18, 0.257], [-7.553, 0.0, 0.257], [-3.777, -2.18, 0.257], [-5.036, 0.0, 0.257], [-6.294, 2.18, 0.257], [-2.518, 0.0, 1.799], [-3.777, 2.18, 1.799], [-7.553, -4.361, 1.799], [-1.259, 2.18, 1.799], [-2.518, 4.361, 1.799], [-6.294, -2.18, 1.799], [-7.553, 0.0, 1.799], [-3.777, -2.18, 1.799], [-5.036, 0.0, 1.799], [-6.294, 2.18, 1.799], [-1.259, 0.727, 2.313], [-2.518, 2.907, 2.313], [-6.294, -3.634, 2.313], [-7.553, -1.454, 2.313], [-1.259, 5.088, 2.313], [-5.036, -1.454, 2.313], [-6.294, 0.727, 2.313], [-2.518, -1.454, 2.313], [-3.777, 0.727, 2.313], [-5.036, 2.907, 2.313], [-1.262, 0.724, 3.857], [-2.519, 2.904, 3.857], [-6.29, -3.634, 3.855], [-7.554, -1.456, 3.854], [-1.256, 5.084, 3.854], [-5.032, -1.452, 3.856], [-6.296, 0.725, 3.854], [-2.519, -1.454, 3.858], [-3.78, 0.728, 3.857], [-5.032, 2.91, 3.859], [-6.294, -0.73, 4.361], [-7.552, 1.454, 4.366], [-6.29, 3.637, 4.369], [-2.517, 5.809, 4.364], [-7.554, -2.91, 4.36], [-3.775, -0.726, 4.373], [-1.262, 3.631, 4.367], [-5.038, 1.456, 4.366], [-2.522, 1.451, 4.371], [-3.774, 3.634, 4.371], [-6.293, -0.725, 5.906], [-7.552, 1.454, 5.907], [-7.559, -2.898, 5.907], [-2.517, 5.817, 5.909], [-1.263, 3.635, 5.912], [-5.036, 1.455, 5.915], [-3.775, -0.728, 5.926], [-6.282, 3.636, 5.926], [-2.524, 1.454, 5.922], [-3.778, 3.634, 5.932], [-7.553, -0.004, 6.405], [-7.553, -4.352, 6.399], [-6.292, -2.179, 6.388], [-5.038, 0.002, 6.418], [-2.52, 4.365, 6.42], [-2.512, -0.002, 6.427], [-6.292, 2.181, 6.417], [-1.268, 2.184, 6.424], [-3.782, 2.18, 6.434], [-3.768, -2.18, 6.44], [-8.796, 2.184, 7.954], [-7.567, -0.014, 7.955], [-6.295, -2.178, 7.992], [-5.028, -0.011, 7.989], [-6.293, 2.208, 7.994], [-2.525, -0.012, 8.0], [-1.254, 2.209, 7.993], [-2.529, 4.363, 8.015], [-3.784, 2.184, 8.033], [-5.03, 4.358, 8.083], [-1.241, 5.103, 8.413], [-6.301, -3.628, 8.409], [-3.776, 0.706, 8.456], [-6.316, 0.73, 8.459], [-5.042, -1.45, 8.427], [-7.543, -1.451, 8.45], [-1.249, 0.736, 8.463], [-3.765, 5.096, 8.503], [-2.52, 2.906, 8.516], [-5.048, 2.903, 8.529], [-6.436, 0.662, 9.903], [-1.164, 0.793, 9.906], [-5.991, -2.366, 10.592], [-1.963, 4.577, 10.633], [-3.875, 1.593, 10.717], [-6.49, 0.546, 11.145], [-1.083, 0.951, 11.144], [-1.578, 3.879, 13.637], [-6.021, -2.1, 13.625], [-3.931, 1.544, 13.597], [-1.072, 1.222, 13.767], [-1.839, 5.142, 13.691], [-6.54, 0.537, 13.768], [-3.685, 0.274, 13.6], [-5.758, -3.36, 13.646], [-4.436, 4.183, 13.75], [-3.309, -1.736, 16.462], [-1.202, 1.896, 16.533], [-6.66, 1.179, 16.541], [-3.804, 0.902, 16.416], [-1.712, 4.527, 16.527], [-5.89, -2.718, 16.548], [-4.297, 3.545, 16.461], [-0.942, 0.634, 16.535], [-6.406, -0.086, 16.534]]}}, {"contact_face": "(100)", "contact_strains_percent": [-0.5, -4.5], "area_angstrom2": 49.4, "formula": "C190La15", "electron_barrier_eV": 3.92, "hole_barrier_eV": 1.38, "interface_energy_J_per_m2": 3.66, "rough_electron_barriers_at_the_semiconductors_upper_and_lower_faces_from_the_field_in_its_middle_eV": [4.1, 3.74], "k_mesh": [4, 4, 1], "largest_force_eV_per_angstrom": 0.223, "relaxation_settled": true, "thickest_mixed_layer_angstrom": 0.2, "contact_atoms": 41, "contact_atoms_over_3.6_angstrom_from_the_semiconductors": 28, "structure_from_the_learned_potential": {"lattice_angstrom": [[7.553, 0.0, 0.0], [-3.777, 6.541, 0.0], [3.971, -2.711, 33.862]], "species": ["C", "La", "C", "C", "C", "La", "C", "C", "C", "La", "La", "C", "C", "C", "C", "C", "C", "C", "C", "C", "C", "C", "C", "C", "C", "C", "C", "C", "C", "C", "C", "C", "C", "C", "C", "C", "C", "C", "C", "C", "C", "C", "C", "C", "C", "C", "C", "C", "C", "C", "C", "C", "C", "C", "C", "C", "C", "C", "C", "C", "C", "C", "C", "C", "C", "C", "C", "C", "C", "C", "C", "C", "C", "C", "C", "C", "C", "C", "C", "C", "C", "C", "C", "C", "C", "C", "C", "C", "C", "C", "C", "C", "C", "C", "C", "C", "C", "C", "C", "C", "C", "C", "C", "C", "C", "C", "C", "C", "C", "C", "C", "C", "C", "C", "C", "C", "C", "C", "C", "C", "C", "C", "C", "C", "C", "C", "C", "C", "C", "C", "C", "C", "C", "C", "C", "C", "C", "C", "C", "C", "C", "C", "C", "C", "C", "C", "C", "C", "C", "C", "C", "C", "C", "C", "C", "C", "C", "C", "C", "C", "C", "C", "C", "C", "C", "C", "C", "C", "C", "C", "C", "C", "C", "C", "C", "C", "C", "La", "La", "La", "C", "C", "C", "C", "C", "La", "La", "La", "La", "C", "C", "C", "C", "La", "La", "C", "C", "C", "C", "La", "La", "C", "C", "C", "C"], "cartesian_positions_angstrom": [[7.257, 0.092, -12.913], [1.17, 5.31, -12.968], [5.311, 3.403, -12.784], [-1.126, 4.008, -12.779], [0.766, 0.768, -12.729], [3.026, 2.107, -12.728], [4.234, 0.607, -10.981], [2.254, 3.727, -10.741], [1.335, 6.11, -10.697], [-2.775, 5.291, -10.585], [-0.792, 2.028, -10.532], [1.59, 4.91, -10.067], [3.526, 1.349, -9.988], [2.724, 2.64, -9.92], [1.293, 5.041, -8.529], [3.718, 0.824, -8.526], [-1.266, 5.093, -8.508], [1.222, 0.721, -8.452], [5.057, 2.937, -8.469], [2.519, 2.861, -8.442], [0.006, 2.912, -8.431], [6.27, 0.72, -8.43], [3.765, 5.085, -8.416], [-0.015, 5.832, -8.12], [-1.247, 3.655, -8.01], [5.033, 1.485, -8.01], [-2.522, 5.811, -7.989], [-0.019, 1.452, -7.985], [1.258, 3.612, -7.986], [2.527, 5.818, -7.983], [3.798, 3.639, -7.978], [2.478, 1.441, -7.917], [0.006, 5.825, -6.468], [1.266, 3.632, -6.419], [5.028, 1.459, -6.418], [-1.264, 3.645, -6.413], [2.508, 5.81, -6.412], [-2.516, 5.815, -6.4], [-0.01, 1.448, -6.396], [3.78, 3.626, -6.406], [2.505, 1.445, -6.394], [-0.001, 4.366, -5.932], [5.029, 0.001, -5.925], [5.034, 4.361, -5.905], [-1.256, 6.535, -5.907], [6.289, 2.19, -5.918], [3.772, 6.538, -5.902], [1.249, 2.177, -5.892], [2.52, 4.357, -5.902], [3.774, 2.177, -5.903], [0.001, 4.37, -4.376], [-2.517, 4.359, -4.361], [5.036, 0.001, -4.372], [1.258, 2.183, -4.353], [6.293, 2.18, -4.37], [3.776, 6.536, -4.356], [-1.253, 6.535, -4.36], [2.518, 4.359, -4.359], [3.781, 2.179, -4.363], [5.039, 2.907, -3.848], [3.778, 5.083, -3.848], [6.294, 0.729, -3.854], [-0.003, 2.913, -3.858], [-1.257, 5.086, -3.853], [1.26, 0.725, -3.854], [2.522, 2.905, -3.845], [1.255, 5.089, -3.854], [3.78, 0.724, -3.851], [5.036, 2.907, -2.313], [3.777, 5.088, -2.313], [6.294, 0.727, -2.313], [0.0, 2.907, -2.313], [-1.259, 5.088, -2.313], [1.259, 0.727, -2.313], [2.518, 2.907, -2.313], [1.259, 5.088, -2.313], [3.777, 0.727, -2.313], [-1.259, 3.634, -1.799], [-2.518, 5.814, -1.799], [0.0, 1.454, -1.799], [1.259, 3.634, -1.799], [0.0, 5.814, -1.799], [2.518, 1.454, -1.799], [3.777, 3.634, -1.799], [2.518, 5.814, -1.799], [5.036, 1.454, -1.799], [-1.259, 3.634, -0.257], [-2.518, 5.814, -0.257], [0.0, 1.454, -0.257], [1.259, 3.634, -0.257], [0.0, 5.814, -0.257], [2.518, 1.454, -0.257], [3.777, 3.634, -0.257], [2.518, 5.814, -0.257], [5.036, 1.454, -0.257], [0.0, 4.361, 0.257], [-1.259, 6.541, 0.257], [1.259, 2.18, 0.257], [2.518, 4.361, 0.257], [1.259, 6.541, 0.257], [3.777, 2.18, 0.257], [5.036, 4.361, 0.257], [0.0, 0.0, 0.257], [-1.259, 2.18, 0.257], [0.0, 4.361, 1.799], [-1.259, 6.541, 1.799], [1.259, 2.18, 1.799], [2.518, 4.361, 1.799], [1.259, 6.541, 1.799], [3.777, 2.18, 1.799], [5.036, 4.361, 1.799], [0.0, 0.0, 1.799], [-1.259, 2.18, 1.799], [1.259, 5.088, 2.313], [3.777, 0.727, 2.313], [2.518, 2.907, 2.313], [3.777, 5.088, 2.313], [6.294, 0.727, 2.313], [5.036, 2.907, 2.313], [-1.259, 5.088, 2.313], [1.259, 0.727, 2.313], [0.0, 2.907, 2.313], [1.262, 5.089, 3.855], [3.775, 0.73, 3.852], [2.513, 2.908, 3.851], [3.774, 5.095, 3.85], [6.297, 0.728, 3.853], [5.036, 2.907, 3.85], [-1.26, 5.09, 3.854], [1.256, 0.731, 3.848], [-0.002, 2.906, 3.85], [3.776, 3.638, 4.356], [-1.258, 3.634, 4.365], [5.036, 1.453, 4.36], [-2.519, 5.821, 4.365], [1.254, 3.635, 4.366], [2.519, 5.819, 4.37], [0.001, 1.455, 4.369], [-0.0, 5.817, 4.361], [2.514, 1.453, 4.365], [-1.258, 3.642, 5.908], [3.769, 3.634, 5.9], [5.031, 1.452, 5.907], [-2.516, 5.825, 5.909], [0.001, 1.457, 5.914], [1.262, 3.639, 5.916], [2.512, 5.817, 5.918], [2.513, 1.455, 5.912], [-0.005, 5.813, 5.912], [-2.524, 4.368, 6.387], [3.766, 2.184, 6.404], [2.517, 4.364, 6.422], [6.293, 2.176, 6.412], [1.262, 2.183, 6.426], [0.0, 0.009, 6.424], [2.517, 0.003, 6.427], [1.255, 6.538, 6.426], [0.002, 4.365, 6.424], [-2.512, 4.369, 7.934], [3.767, 2.177, 7.98], [-1.25, 2.195, 7.98], [-3.751, 6.54, 8.007], [2.504, 4.364, 8.011], [1.236, 6.523, 8.006], [1.263, 2.179, 8.022], [2.509, 0.01, 8.027], [-0.011, 4.355, 8.024], [5.044, 2.904, 8.393], [3.779, 5.094, 8.423], [-0.01, 2.904, 8.458], [3.781, 0.742, 8.455], [-1.284, 5.077, 8.482], [2.522, 2.914, 8.493], [6.295, 0.711, 8.5], [1.267, 0.73, 8.516], [1.25, 5.078, 8.5], [6.255, 0.755, 9.97], [4.269, 3.861, 10.373], [-0.182, 6.137, 10.595], [0.903, 2.398, 10.71], [5.947, 1.182, 11.118], [0.93, 4.543, 12.683], [1.723, 0.594, 12.673], [2.825, 1.278, 12.722], [-0.212, 3.926, 12.733], [3.158, 5.939, 13.083], [5.15, 2.495, 13.241], [1.311, 2.585, 14.806], [-0.562, 5.867, 14.796], [3.565, 3.944, 14.974], [5.491, 0.583, 15.022], [4.684, 4.589, 14.976], [6.634, 1.242, 15.022], [5.104, 2.587, 16.95], [3.208, 5.872, 16.963], [-0.184, 3.918, 16.935], [1.727, 0.637, 16.932], [0.929, 4.539, 16.946], [2.82, 1.292, 16.942], [1.327, 2.596, 18.991], [-0.564, 5.874, 19.0], [3.579, 3.953, 19.01], [5.513, 0.594, 18.984], [4.686, 4.597, 19.005], [6.624, 1.242, 18.978]]}, "structure_relaxed_in_r2scan": {"lattice_angstrom": [[7.553, 0.0, 0.0], [-3.777, 6.541, 0.0], [3.993, -2.793, 33.93]], "species": ["C", "La", "C", "C", "C", "La", "C", "C", "C", "La", "La", "C", "C", "C", "C", "C", "C", "C", "C", "C", "C", "C", "C", "C", "C", "C", "C", "C", "C", "C", "C", "C", "C", "C", "C", "C", "C", "C", "C", "C", "C", "C", "C", "C", "C", "C", "C", "C", "C", "C", "C", "C", "C", "C", "C", "C", "C", "C", "C", "C", "C", "C", "C", "C", "C", "C", "C", "C", "C", "C", "C", "C", "C", "C", "C", "C", "C", "C", "C", "C", "C", "C", "C", "C", "C", "C", "C", "C", "C", "C", "C", "C", "C", "C", "C", "C", "C", "C", "C", "C", "C", "C", "C", "C", "C", "C", "C", "C", "C", "C", "C", "C", "C", "C", "C", "C", "C", "C", "C", "C", "C", "C", "C", "C", "C", "C", "C", "C", "C", "C", "C", "C", "C", "C", "C", "C", "C", "C", "C", "C", "C", "C", "C", "C", "C", "C", "C", "C", "C", "C", "C", "C", "C", "C", "C", "C", "C", "C", "C", "C", "C", "C", "C", "C", "C", "C", "C", "C", "C", "C", "C", "C", "C", "C", "C", "C", "C", "La", "La", "La", "C", "C", "C", "C", "C", "La", "La", "La", "La", "C", "C", "C", "C", "La", "La", "C", "C", "C", "C", "La", "La", "C", "C", "C", "C"], "cartesian_positions_angstrom": [[7.268, 0.176, -12.907], [1.18, 5.386, -12.964], [5.334, 3.471, -12.695], [-1.108, 4.094, -12.73], [0.777, 0.833, -12.681], [3.069, 2.154, -12.72], [4.313, 0.638, -10.98], [2.302, 3.759, -10.729], [1.527, 6.155, -10.747], [-2.871, 5.316, -10.615], [-0.842, 2.054, -10.557], [1.652, 4.941, -10.056], [3.564, 1.298, -10.004], [2.706, 2.648, -9.93], [1.295, 5.038, -8.55], [3.727, 0.804, -8.53], [-1.265, 5.089, -8.509], [1.234, 0.718, -8.46], [5.059, 2.93, -8.467], [2.523, 2.853, -8.453], [0.006, 2.896, -8.402], [6.27, 0.714, -8.399], [3.762, 5.076, -8.383], [-0.004, 5.822, -8.121], [-1.249, 3.647, -8.023], [5.031, 1.48, -8.006], [-2.522, 5.81, -8.006], [-0.015, 1.44, -8.007], [1.261, 3.61, -7.997], [2.521, 5.813, -7.986], [3.795, 3.632, -7.982], [2.483, 1.436, -7.92], [0.013, 5.826, -6.475], [1.268, 3.628, -6.431], [5.03, 1.457, -6.42], [-1.25, 3.639, -6.416], [2.509, 5.814, -6.412], [-2.516, 5.809, -6.407], [-0.011, 1.452, -6.397], [3.777, 3.626, -6.409], [2.511, 1.445, -6.399], [0.008, 4.369, -5.943], [5.033, 0.003, -5.92], [5.04, 4.356, -5.919], [-1.253, 6.532, -5.921], [6.289, 2.185, -5.919], [3.772, 6.539, -5.918], [1.252, 2.179, -5.907], [2.517, 4.359, -5.912], [3.777, 2.178, -5.905], [0.005, 4.366, -4.382], [-2.518, 4.361, -4.366], [5.031, -0.001, -4.366], [1.255, 2.181, -4.363], [6.293, 2.181, -4.364], [3.776, 6.539, -4.366], [-1.256, 6.533, -4.369], [2.517, 4.358, -4.367], [3.776, 2.179, -4.362], [5.035, 2.908, -3.855], [3.774, 5.086, -3.856], [6.293, 0.726, -3.859], [-0.002, 2.912, -3.859], [-1.256, 5.083, -3.857], [1.258, 0.724, -3.858], [2.517, 2.906, -3.853], [1.259, 5.087, -3.857], [3.774, 0.726, -3.855], [5.036, 2.907, -2.313], [3.777, 5.088, -2.313], [6.294, 0.727, -2.313], [0.0, 2.907, -2.313], [-1.259, 5.088, -2.313], [1.259, 0.727, -2.313], [2.518, 2.907, -2.313], [1.259, 5.088, -2.313], [3.777, 0.727, -2.313], [-1.259, 3.634, -1.799], [-2.518, 5.814, -1.799], [0.0, 1.454, -1.799], [1.259, 3.634, -1.799], [0.0, 5.814, -1.799], [2.518, 1.454, -1.799], [3.777, 3.634, -1.799], [2.518, 5.814, -1.799], [5.036, 1.454, -1.799], [-1.259, 3.634, -0.257], [-2.518, 5.814, -0.257], [0.0, 1.454, -0.257], [1.259, 3.634, -0.257], [0.0, 5.814, -0.257], [2.518, 1.454, -0.257], [3.777, 3.634, -0.257], [2.518, 5.814, -0.257], [5.036, 1.454, -0.257], [0.0, 4.361, 0.257], [-1.259, 6.541, 0.257], [1.259, 2.18, 0.257], [2.518, 4.361, 0.257], [1.259, 6.541, 0.257], [3.777, 2.18, 0.257], [5.036, 4.361, 0.257], [0.0, 0.0, 0.257], [-1.259, 2.18, 0.257], [0.0, 4.361, 1.799], [-1.259, 6.541, 1.799], [1.259, 2.18, 1.799], [2.518, 4.361, 1.799], [1.259, 6.541, 1.799], [3.777, 2.18, 1.799], [5.036, 4.361, 1.799], [0.0, 0.0, 1.799], [-1.259, 2.18, 1.799], [1.259, 5.088, 2.313], [3.777, 0.727, 2.313], [2.518, 2.907, 2.313], [3.777, 5.088, 2.313], [6.294, 0.727, 2.313], [5.036, 2.907, 2.313], [-1.259, 5.088, 2.313], [1.259, 0.727, 2.313], [0.0, 2.907, 2.313], [1.258, 5.087, 3.86], [3.776, 0.726, 3.858], [2.515, 2.906, 3.856], [3.777, 5.089, 3.855], [6.294, 0.726, 3.855], [5.036, 2.905, 3.855], [-1.258, 5.088, 3.857], [1.261, 0.728, 3.854], [0.002, 2.908, 3.855], [3.774, 3.634, 4.363], [-1.257, 3.632, 4.368], [5.035, 1.451, 4.371], [-2.517, 5.819, 4.369], [1.259, 3.633, 4.374], [2.518, 5.815, 4.369], [0.002, 1.454, 4.365], [-0.001, 5.816, 4.372], [2.516, 1.453, 4.372], [-1.257, 3.634, 5.912], [3.773, 3.633, 5.906], [5.038, 1.451, 5.918], [-2.516, 5.822, 5.915], [0.003, 1.449, 5.916], [1.26, 3.636, 5.931], [2.516, 5.815, 5.919], [2.513, 1.451, 5.93], [-0.001, 5.81, 5.928], [-2.518, 4.366, 6.39], [3.772, 2.179, 6.407], [2.517, 4.363, 6.419], [6.3, 2.173, 6.418], [1.256, 2.181, 6.43], [-0.0, 0.004, 6.433], [2.52, -0.002, 6.43], [1.258, 6.536, 6.427], [-0.002, 4.361, 6.427], [-2.512, 4.368, 7.929], [3.776, 2.179, 7.993], [-1.25, 2.191, 7.983], [-3.751, 6.538, 8.014], [2.512, 4.361, 8.01], [1.242, 6.527, 8.011], [1.264, 2.178, 8.042], [2.512, 0.003, 8.04], [-0.007, 4.351, 8.033], [5.042, 2.909, 8.371], [3.779, 5.088, 8.403], [-0.017, 2.907, 8.469], [3.781, 0.748, 8.455], [-1.281, 5.069, 8.479], [2.538, 2.917, 8.485], [6.299, 0.718, 8.499], [1.268, 0.728, 8.515], [1.258, 5.075, 8.496], [6.261, 0.788, 9.962], [4.291, 3.867, 10.348], [-0.15, 6.083, 10.614], [0.966, 2.385, 10.714], [6.043, 1.086, 11.166], [0.964, 4.555, 12.844], [1.744, 0.623, 12.829], [2.874, 1.254, 12.857], [-0.143, 3.88, 12.887], [3.198, 5.916, 13.162], [5.207, 2.493, 13.265], [1.361, 2.588, 14.924], [-0.51, 5.851, 14.919], [3.629, 3.924, 15.052], [5.539, 0.604, 15.113], [4.754, 4.552, 15.054], [6.671, 1.257, 15.122], [5.167, 2.586, 17.099], [3.258, 5.848, 17.081], [-0.138, 3.918, 17.05], [1.778, 0.625, 17.024], [0.987, 4.532, 17.043], [2.875, 1.286, 17.034], [1.376, 2.576, 19.065], [-0.513, 5.884, 19.08], [3.62, 3.956, 19.07], [5.562, 0.578, 19.057], [4.742, 4.584, 19.068], [6.682, 1.22, 19.065]]}}], "run_times": ["structure search with the learned potential PET-MAD, 2 runs (205 to 245 atoms): 1,003 to 1,113 s each on 16 vCPUs (AMD EPYC).", "r²SCAN relaxation in our DFT code, 2 runs (205 to 245 atoms): 322 to 581 s each on 16 vCPUs (Intel Xeon).", "r²SCAN single point in our DFT code (245 atoms): 486 s on 16 vCPUs (Intel Xeon).", "r²SCAN single point in our DFT code (205 atoms): 110 s on 16 vCPUs (Intel Xeon)."]}